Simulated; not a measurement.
{"formula": "V2O3F3", "space_group": "P1", "property": "a calculation that gave no result", "of": {"calculation": "a switching path"}, "method": {"name": "a switching path, for the crystal as relaxed in r²SCAN+U (U = 1 eV on V)", "program": "The DFT code for the ground state"}, "notes": ["The remaining notes are on the crystal's structure and ground state.", "r²SCAN+U can choose the wrong magnetic order, or give one to a crystal that really has none.", "A U can give moments to a compound with one d electron that really has none, as it does the metal SrVO₃, and VO₂, whose ions really pair."], "caution": "Some of these results are doubtful; see the notes after them.", "structure": {"cell": {"a": 5.11, "b": 5.175, "c": 5.269, "alpha": 60.15, "beta": 88.24, "gamma": 59.7}, "sites": [["V", "1a", 0, 0, 0], ["V", "1a", 0.4961, 0.9881, 0.5217], ["O", "1a", 0.146, 0.0537, 0.2204], ["O", "1a", 0.2335, 0.064, 0.7147], ["O", "1a", 0.7937, 0.9183, 0.7086], ["F", "1a", 0.3146, 0.4781, 0.2035], ["F", "1a", 0.6366, 0.4939, 0.7181], ["F", "1a", 0.7194, 0.8965, 0.2228]], "relaxed_in": "r²SCAN+U (U = 1 eV on V)", "starting_structure": "a calculated one from the Materials Project"}, "ground_state": {"method": "r²SCAN+U", "program": "dft", "energy_above_hull_meV_per_atom": 23, "magnetic_order": "antiferromagnetic"}, "notes_on_the_results": {"notes": ["Those differ slightly, which adds to the error of any difference between the runs, and can by itself fail a check.", "The polarisation would be the change from a reference, a non-polar structure halfway to the reversed crystal, and each one that DFT was given couldn't be relaxed, or changed too far as it relaxed. The search found only far references, which take a large shear, or a shift of over 1.2 Å for some atom or 0.56 Å as a root mean square. A real crystal may well not switch by so long a route. Of three far references that were found, DFT was given only the nearest two.", "The remaining notes are on the crystal's structure and ground state.", "Another structure of this formula, one from the Materials Project in space group P1 too but with its atoms arranged differently, lies 11 meV per atom below the crystal."]}, "run_times": {"this_calculation": ["The learned potential PET-OMat, screening of polarisation-switching paths (16 atoms, 3 paths): 23 s on 4 vCPUs (Intel Xeon).", "r²SCAN+U relaxation, 8 runs (16 atoms, spin-polarised): from 28 s (128 k-points, 4 steps) to 93 s (288 k-points, 10 steps) on 16 vCPUs, summing to 7.7 min.", "r²SCAN+U single point (16 atoms, 288 k-points, spin-polarised): 51 s on 16 vCPUs (Intel Xeon).", "r²SCAN+U single point, 2 runs (16 atoms, spin-polarised): 30 s (288 k-points) and 62 s (588 k-points) on 16 vCPUs (Intel Xeon).", "Together these used 2.7 vCPU-hours."]}}